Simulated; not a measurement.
{"formula": "C6H16Cl2N12O", "space_group": "Cmc2_1", "property": "spin–orbit splittings at the band edges", "method": {"name": "r²SCAN with spin–orbit coupling", "program": "dft", "known_error": "In our tests on 11 semiconductors with no atom heavier than tellurium, r²SCAN's split-off energies were typically 5% under the measured ones (in Carrier and Wei, arXiv:cond-mat/0403409), while its gaps are usually too narrow, and its spin splittings have had only one test against measurement (Sakano et al., arXiv:1205.3005)."}, "notes": ["The bands, and so the gap, were made self-consistent with spin–orbit coupling, with no atom moved.", "But for a few atoms, the crystal's cell is nearly 2 copies of a smaller one. The smaller cell's bands and phonon branches are folded into this one's zone, so a gap may be direct, or a state or mode lie at Γ, only by that folding.", "Coordinates of k are in the reciprocal axes of the conventional cell.", "The remaining notes are on the crystal's structure and ground state.", "In a crystal of molecules, the gap in r²SCAN+rVV10 was typically 35 to 45% narrower than by G₀W₀ in our tests."], "structure": {"cell": {"a": 16.577, "b": 12.138, "c": 6.799}, "sites": [["C", "8b", 0.1949, 0.0859, 0], ["C", "8b", 0.1967, 0.1086, 0.4987], ["C", "8b", 0.1943, 0.4907, 0.1006], ["H", "4a", 0, 0.2635, 0.7194], ["H", "4a", 0, 0.3251, 0.917], ["H", "8b", 0.0895, 0.4204, 0.1938], ["H", "8b", 0.0897, 0.4358, 0.6937], ["H", "8b", 0.0959, 0.171, 0.9198], ["H", "8b", 0.1018, 0.2032, 0.4047], ["H", "8b", 0.0992, 0.0104, 0.4096], ["H", "8b", 0.1762, 0.2515, 1.0145], ["H", "8b", 0.1833, 0.2749, 0.5078], ["O", "4a", 0, 0.3375, 0.7748], ["N", "8b", 0.1192, 0.4923, 0.1673], ["N", "8b", 0.1533, 0.177, 0.9706], ["N", "8b", 0.1583, 0.0119, 0.4555], ["N", "8b", 0.1578, 0.2014, 0.4663], ["N", "8b", 0.2287, 0.3912, 0.0704], ["N", "8b", 0.2306, 0.411, 0.5704], ["Cl", "4a", 0, 0.0744, 0.7354], ["Cl", "4a", 0, 0.2823, 0.2335]], "relaxed_in": "r²SCAN+rVV10", "starting_structure": "a measured one from the Crystallography Open Database"}, "values": {"r²SCAN_gap_without_the_coupling_eV": 4.72, "r²SCAN_gap_with_the_coupling_eV": 4.72, "valence_top_at": "near k = (0.33, 0, 0)", "conduction_bottom_at": "near k = (1, 0.08, 0)", "valence_spin_splitting_meV": 1, "valence_spin_splitting_coefficient_α_eV_Å": "under 0.05", "conduction_spin_splitting_meV": 0}, "ground_state": {"method": "r²SCAN+rVV10", "program": "dft", "energy_above_hull_meV_per_atom": 20, "magnetic_order": "none"}, "notes_on_the_results": {"notes": ["Without the coupling, neither edge is a threefold level that lies clear of the other bands, so no split-off energy is given.", "Spins at the valence edge: the band's two branches lie 1.2 meV apart. The edge lies 0.126 Å⁻¹ from Γ, where time reversal makes them meet, and under 1 meV higher than the band there. Near Γ they have no splitting that is linear in k, or one with a coefficient under 0.05 eV Å. The fit gives about 0.006, which is too small to be resolved here.", "Spins at the conduction edge: the band's two branches lie within 1 meV of each other. The edge lies 0.043 Å⁻¹ from the zone-boundary point k = (1, 0, 0), where time reversal makes them meet, and 2.9 meV lower than the band there. That is more than the splitting, so the edge has been moved by something else, and no linear coefficient describes it.", "The remaining notes are on the crystal's structure and ground state.", "Its volume ends 5% smaller than in the measured structure from which it began. The calculation leaves out thermal and zero-point expansion."]}, "run_times": {"this_property": ["r²SCAN single point, 2 runs (74 atoms): 13 s (54 k-points) and 20 s (16 k-points) on 16 vCPUs.", "r²SCAN single point with band energies, 2 runs (74 atoms, 16 k-points): 31 s (bands at 11 k-points) and 47 s (bands at 32 k-points) on 16 vCPUs (Intel Xeon).", "r²SCAN+SOC single point with band energies (74 atoms, 16 k-points, with a search for the band edges over many further k-points): 4.9 min on 16 vCPUs (Intel Xeon).", "Together these used 1.8 vCPU-hours."]}}